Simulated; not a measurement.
{"formula": "Ca2LuSbO6", "space_group": "R-3", "property": "relaxed structure and formation energy", "method": {"name": "r²SCAN", "program": "dft", "known_error": "On oxides and halides in our tests, it missed measured formation enthalpies by 0.07 eV per atom and volumes by 1% on average. Its competing phases and elements may have used any of our builds. Put on one zero, their energies agreed within 0.13 meV per atom in nine of ten, but about one magnetic run in fifty ended in another state."}, "notes": ["A learned potential took the relaxation's first steps, and DFT finished it. No distortion of lower symmetry was looked for, except any that an order of spins or orbitals brings, so the crystal may be unstable against one.", "The values with spin–orbit coupling rest on a further run, with no atom moved. All the others leave it out.", "The hull is built from a list of measured and predicted phases of these elements, in the same method. Most of those were relaxed by a learned potential and then loosely by DFT, which in a few left the potential's cell as it was.", "Through its 9 O, Ca shares faces with 1 Lu and 1 Sb, edges with 6 Ca, 3 Lu and 3 Sb, and corners with 6 Ca. Through its 6 O, Lu shares faces with 2 Ca, edges with 6 Ca, and corners with 6 Sb. Through its 6 O, Sb shares faces with 2 Ca, edges with 6 Ca, and corners with 6 Lu.", "The formation energy is relative to fcc Ca, hcp Lu (ferromagnetic in r²SCAN, unlike the real metal; the moments lower that metal by about 25 meV per Lu atom), rhombohedral Sb and O₂ molecules.", "The gap in r²SCAN is typically 20 to 30% too narrow, by our tests.", "With spin–orbit coupling a gap in r²SCAN is usually too narrow, so it needn't be nearer the real one than the gap without."], "values": {"formation_energy_eV_per_atom": -2.926, "energy_above_hull_meV_per_atom": 27, "cohesive_energy_eV_per_atom": 5.73, "band_gap_eV": 4.42, "gap_is_direct": false, "least_direct_gap_eV": 4.65, "density_g_per_cm3": 6.02, "volume_Å3_per_atom": 13.04, "magnetic_order": "none", "formation_energy_with_spin_orbit_eV_per_atom": -2.921, "band_gap_with_spin_orbit_eV": 4.29, "least_direct_gap_with_spin_orbit_eV": 4.42, "dimensions_of_bonding": 3, "is_polar": false, "nearest_neighbours_Å": {"Sb–O": 1.99, "Lu–O": 2.19, "Ca–O": 2.32}, "neighbours": {"Ca": "9 O (3 at 2.32, 3 at 2.62 and 3 at 3.16 Å) [3 more O at 3.41 Å]", "Lu": "6 O at 2.19 Å [LuO₆ octahedron, angles 85 to 95°]", "Sb": "6 O at 1.99 Å [SbO₆ octahedron]", "O": "1 Sb at 1.99 Å, 1 Lu at 2.19 Å and 3 Ca (1 at 2.32, 1 at 2.62 and 1 at 3.16 Å)"}, "shortest_distances_of_other_pairs_Å": {"Ca–Sb": 3.23, "Ca–Lu": 3.42, "Ca–Ca": 3.78}, "lowest_mixture_of_other_formulas": [{"formula": "Ca2Sb2O7", "space_group": "Imma", "share_of_atoms": 0.55, "formation_energy_eV_per_atom": -2.36, "structure_is_from": "the Materials Project"}, {"formula": "Lu2O3", "space_group": "Ia-3", "share_of_atoms": 0.25, "formation_energy_eV_per_atom": -3.86, "structure_is_from": "the Materials Project"}, {"formula": "CaO", "space_group": "Fm-3m", "share_of_atoms": 0.2, "formation_energy_eV_per_atom": -3.219, "structure_is_from": "the Materials Project"}], "energy_above_that_mixture_meV_per_atom": -19}, "structure": {"cell": {"a": 5.711, "c": 13.85}, "sites": [["Ca", "6c", 0, 0, 0.2668], ["Lu", "3a", 0, 0, 0], ["Sb", "3b", 0, 0, 0.5], ["O", "18f", 0.0273, 0.4177, 0.2506]], "relaxed_in": "r²SCAN", "before_relaxation": {"source": "a calculated one, made by putting other elements into a structure from the Materials Project or the Crystallography Open Database and relaxing it with the learned potential PET-OMat", "space_group": "R-3", "cell": {"a": 5.747, "c": 13.979}, "sites": [["Ca", "6c", 0, 0, 0.2672], ["Lu", "3a", 0, 0, 0], ["Sb", "3b", 0, 0, 0.5], ["O", "18f", 0.0249, 0.4173, 0.251]]}}, "notes_on_the_results": {"notes": ["The crystal lies 27 meV per atom above another structure of this formula, one from our own calculations in space group P2_1/c. That structure has a formation energy of −2.953 eV per atom and 12.8 Å³ per atom, and is listed with 20 atoms in its primitive cell. On its own mesh of k-points, that structure's gap is 4.5 eV in r²SCAN.", "No moments survive from a start with parallel spins.", "The band gap is indirect, from the zone-boundary point k = (0.5, 0, 0.5) to Γ. The least direct gap lies at Γ. Here k is in the reciprocal axes of the conventional cell."]}, "run_times": {"relaxation_and_ground_state": ["The learned potential PET-MAD, first guess at the structure, which DFT may not use (10 atoms): 13 s on 4 vCPUs (AMD EPYC).", "r²SCAN single point, 3 runs (10 atoms): from 5 s (4×4×4 k-mesh) to 12 s (4×4×4 k-mesh, spin-polarised) on 4 vCPUs, summing to 24 s.", "r²SCAN relaxation (10 atoms, 4×4×4 k-mesh, 4 steps): 6 s on 4 vCPUs (Intel Xeon 6975P-C).", "r²SCAN single point with band energies, 2 runs (10 atoms, 4×4×4 k-mesh): 8 s (bands at 31 k-points) and 12 s (bands at 89 k-points) on 4 vCPUs (Intel Xeon).", "r²SCAN+SOC single point with band energies (10 atoms, 4×4×4 k-mesh, bands at 9 k-points): 16 s on 4 vCPUs (Intel Xeon Platinum 8488C).", "r²SCAN+SOC single point with band energies (10 atoms, 4×4×4 k-mesh, with a search for the band edges over many further k-points): 6 s on 16 vCPUs (AMD EPYC).", "Together these used 6.9 vCPU-minutes."]}}